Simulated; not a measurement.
{"formula": "Sc2O3", "space_group": "Ia-3", "property": "surface energy and band edges", "of": {"face": "(1 1 0)", "terminations": ["Sc, with 3 O at 0.11 Å beneath it as cut", "ScO2, with Sc2O2 at 0.27 Å beneath it as cut"]}, "method": {"name": "r²SCAN on a slab, with HSE06 for the band edges that are marked so", "program": "our DFT code", "known_error": "In our tests on ten faces, ionisation energies were on average 0.4 eV off in HSE06 and 0.8 in r²SCAN, and up to 1.1 and 1.7 too low (MgO), and seven faces' affinities 0.3 and 0.4 eV off on average, and up to 0.9 and 1.2; the surface energy is untested."}, "notes": ["The band edges are the crystal's own, and leave out the face's states in the gap, which either side may hold.", "The cut breaks 17.5 Sc–O (2.08 to 2.16 Å) bonds per nm², for the two new faces together.", "The slab's two sides differ, so its energy and stress are their means, and any pair of numbers is in the order of the terminations.", "The slab is bare and stoichiometric. A learned potential (PET-OMat) chose its cut and starting positions, from which r²SCAN relaxed it, with its middle held. A reconstruction may have been missed.", "The remaining notes are on the crystal's structure and ground state.", "The gap in r²SCAN is typically 20 to 30% too narrow, by our tests."], "caution": "The crystal's structure or ground state is in some doubt; see the notes after the results.", "structure": {"cell": {"a": 9.836}, "sites": [["Sc", "8a", 0, 0, 0], ["Sc", "24d", 0.2859, 0, 0.25], ["O", "48e", 0.0955, 0.1415, 0.6311]], "relaxed_in": "r²SCAN", "starting_structure": "a measured one from the Crystallography Open Database", "slab": {"atoms": 120, "thickness_A": 20.9, "surface_cell": {"a": 8.52, "b": 8.52, "gamma": 109.5}}}, "values": {"mean_surface_energy_J_per_m2": 1.46, "ionisation_energy_eV": [5.76, 5.91], "electron_affinity_eV": [1.32, 1.48], "ionisation_energy_hse06_eV": [6.44, 6.6], "electron_affinity_hse06_eV": [0.75, 0.9], "filled_surface_states_above_valence_top_eV": 0.3, "empty_surface_states_below_conduction_bottom_eV": 0.21, "mean_tensile_surface_stress_averaged_over_directions_N_per_m": 0.7, "outer_atoms_move_out_from_slab_middle_A": [{"Sc": -0.24}, {"O": -0.04, "Sc": -0.22}]}, "ground_state": {"method": "r²SCAN", "program": "our DFT code", "energy_above_hull_meV_per_atom": 0, "magnetic_order": "none"}, "notes_on_the_results": {"notes": ["The remaining notes are on the crystal's structure and ground state.", "Only estimates put some other structures of this formula higher, so one may still be lower. They rest partly on a stored DFT result in ABINIT's r²SCAN, shifted by a fit to the scale of our DFT code's r²SCAN, and partly on a structure that a learned potential relaxed, and DFT didn't."]}, "run_times": {"this_property": ["The learned potential PET-OMat, first guess at the structure, which DFT may not use (40 atoms): 11 s on 4 vCPUs (AMD EPYC).", "The learned potential PET-OMat, screening and relaxations of candidate slabs, 5 runs: from 13 s (at most 128 atoms) to 3.3 min (at most 200 atoms, 5 faces) on 16 vCPUs, summing to 10 min.", "Our DFT code, r²SCAN relaxation in a fixed cell, 5 runs (cell with vacuum): from 1.8 min (80 atoms, 4 k-points, 4 steps) to 16 min (200 atoms, 2 k-points, 5 steps) on 16 vCPUs, summing to 46 min.", "Our DFT code, r²SCAN relaxation in a fixed cell (320 atoms, 2 k-points, cell with vacuum, 5 steps): 23 min on 32 vCPUs (AMD EPYC).", "Our DFT code, r²SCAN single point, 11 runs: from 12 s (40 atoms, 33 k-points) to 33 min (320 atoms, 3 k-points, cell with vacuum) on 16 vCPUs, summing to 57 min.", "Our DFT code, r²SCAN single point (40 atoms, 36 k-points): 38 s on 4 vCPUs (AMD EPYC).", "Our DFT code, r²SCAN single point with band energies, 2 runs (cell with vacuum): 10 min (240 atoms, 4 k-points, bands at 6 k-points) and 15 min (120 atoms, 9 k-points, bands at 20 k-points) on 16 vCPUs (AMD EPYC).", "Our DFT code, r²SCAN single point with band energies (40 atoms, 3×3×3 k-mesh, bands at 1 k-point): 16 s on 4 vCPUs (AMD EPYC).", "Our DFT code, r²SCAN single point with band energies (320 atoms, 3 k-points, bands at 9 k-points, cell with vacuum): 36 min on 32 vCPUs (Intel Xeon).", "Our DFT code, HSE06 single point with band energies (40 atoms, 3×3×3 k-mesh, bands at 1 k-point): 2.2 min on 16 vCPUs (AMD EPYC).", "Our DFT code, HSE06 single point, 2 runs (cell with vacuum): 14 min (160 atoms, 1 k-point) and 24 min (80 atoms, 4 k-points) on 16 vCPUs (AMD EPYC).", "Our DFT code, HSE06 single point, out of memory (200 atoms, 2 k-points, cell with vacuum): 63 s on 16 vCPUs (AMD EPYC).", "Together these used 80 vCPU-hours.", "These runs were for 3 cuts of its faces together."]}}